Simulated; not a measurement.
{"formula": "TlBr", "space_group": "Pm-3m", "property": "sound speeds, the Debye temperature, and rough estimates of the thermal conductivity", "method": {"name": "Christoffel's equation for sound, starting from the crystal as relaxed in LDA", "program": "dft", "run_in": "LDA", "by_quantity": ["Debye temperature, longitudinal speed of sound, transverse speed of sound: LDA, from the elastic constants"], "in_general": "The elastic constants, from strained cells in the ground state's own method, give the speeds and the Debye temperature. Cahill's model gives the conductivity of a glass, and Slack's formula a rough one for the crystal, with no scattering calculated and the anharmonicity guessed from Poisson's ratio. In our test on 51 measured crystals, with r²SCAN's elastic constants, Slack's was typically off by a factor of 2.6, either way. The ground state's own program gives the stresses. Our own scripts fit the elastic constants to them, and apply the published formulas."}, "structure": {"cell": {"a": 3.839}, "sites": [["Tl", "1a", 0, 0, 0], ["Br", "1b", 0.5, 0.5, 0.5]], "relaxed_in": "LDA", "starting_structure": "a measured one from the Crystallography Open Database"}, "values": {"longitudinal_sound_speed_of_a_polycrystal_in_km/s": 2.48, "shear_sound_speed_of_a_polycrystal_in_km/s": 1.25, "Debye_mean_of_the_sound_speeds_in_km/s": 1.41, "highest_sound_speed_in_any_direction_in_km/s": 2.49, "lowest_sound_speed_in_any_direction_in_km/s": 1.23, "acoustic_impedance_of_a_polycrystal_in_MRayl": 20.6, "Debye_temperature_from_the_elastic_constants_in_K": 137, "least_lattice_thermal_conductivity_at_300_K_by_Cahill's_model_in_W/(m_K)": 0.29, "lattice_thermal_conductivity_at_300_K_by_Slack's_formula_in_W/(m_K)": 1.9}, "notes_on_the_results": {"notes": ["Sound, from the elastic constants by the DFT code's LDA: in a polycrystal 2.48 km/s lengthwise and 1.25 in shear, from a bulk modulus of 33.6 GPa, a shear modulus of 13.1 GPa and a density of 8.34 g/cm³. Its acoustic impedance is 20.6 MRayl.", "The three waves' speeds in km/s are 2.46, 1.27 and 1.27 along a. Over all directions they range from 1.23 to 2.49.", "Debye temperature: 137 K, from a mean speed of 1.41 km/s, which is over the single crystal's directions and weights the slowest waves most.", "Cahill's model gives 0.29 W/(m K) at 300 K for the conductivity that its lattice would have as a glass, which is roughly the least that it could have.", "Slack's formula gives 1.9 W/(m K) at 300 K, for 2 atoms in the primitive cell and a Grüneisen parameter of 1.96, which is only guessed from Poisson's ratio, 0.33. No scattering of phonons was calculated."]}, "run_times": {"this_calculation": ["LDA relaxation in a fixed cell for the elastic constants, 2 runs (2 atoms, 500 k-points, 1 step): 2 s each on 4 vCPUs (Intel Xeon)."]}}